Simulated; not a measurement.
{"formula": "Hf3Fe4Al", "space_group": "P4/mmm", "property": "magnetic ground state among collinear orders", "method": {"name": "r²SCAN", "program": "dft", "known_error": "On metals of V to Ni other than oxides and halides in our tests, it told rightly whether a magnet has a net moment or is an antiferromagnet in 82 of 96, made strong magnets' net moments 14% too large on average, and gave moments to 13 of 22 that have no magnetic order. Its competing phases and elements may have used any of our builds. Put on one zero, their energies agreed within 0.13 meV per atom in nine of ten, but about one magnetic run in fifty ended in another state."}, "notes": ["The moments are spins alone, and a site's is that within a sphere whose radius is about 0.4 of its atom's shortest bond.", "A label such as Hf2 counts that element's sites, in the structure's order.", "The values with spin–orbit coupling rest on a further run, with no atom moved and the spins started along c. All the others leave it out.", "r²SCAN puts the magnetic metals Cr, Fe and Co too low in energy beside many of their compounds, so one that has been made can seem unstable, most of all where that element is among its competing phases.", "Plain r²SCAN's moments in the antiferromagnetic metals that we tested were about right where the measured ones are large, but 1 to 2 μB too high where those are about 2 μB or less. Plain r²SCAN also gives moments, small or large, to many metals that have no magnetic order."], "caution": "Some of these results are doubtful; see the notes after them.", "values": {"magnetic_order": "antiferromagnetic", "kind_of_order_is_decided_in_this_method": true, "net_moment_μB_per_formula_unit": 0.0, "site_moments_μB": {"Hf2": [0.03, -0.03], "Fe1": [1.18, -1.18], "Fe2": [2.02, -2.02], "Al": [0.09, -0.09]}, "with_spin_orbit": {"sizes_of_spin_moments_μB": {"Fe": {"from": 1.17, "to": 2.01}}}, "without_it_on_the_same_k_points": {"sizes_of_spin_moments_μB": {"Fe": {"from": 1.19, "to": 2.01}}}, "list_of_orders": [{"order": "the ground state's order (spins opposed in none of the Fe2–Fe2 pairs at 2.40 Å, all of the Fe1–Fe1 pairs at 3.14 Å, none at 3.16 Å and all of the Fe1–Fe2 pairs at 3.20 Å)", "energy_meV_per_magnetic_atom": -11.7}, {"order": "spins opposed in none of the Fe2–Fe2 pairs at 2.40 Å, all of the Fe1–Fe1 pairs at 3.14 Å, none at 3.16 Å and half of the Fe1–Fe2 pairs at 3.20 Å", "energy_meV_per_magnetic_atom": -1.1}, {"order": "spins opposed in none of the Fe2–Fe2 pairs at 2.40 Å, none of the Fe1–Fe1 pairs at 3.14 Å, none at 3.16 Å and all of the Fe1–Fe2 pairs at 3.20 Å", "energy_meV_per_magnetic_atom": 0}, {"order": "spins opposed in all of the Fe2–Fe2 pairs at 2.40 Å, none of the Fe1–Fe1 pairs at 3.14 Å, half at 3.16 Å and none of the Fe1–Fe2 pairs at 3.20 Å", "energy_meV_per_magnetic_atom": 85}]}, "structure": {"cell": {"a": 3.167, "c": 11.936}, "sites": [["Hf", "1a", 0, 0, 0], ["Hf", "2g", 0, 0, 0.2592], ["Fe", "2h", 0.5, 0.5, 0.1312], ["Fe", "2h", 0.5, 0.5, 0.3994], ["Al", "1b", 0, 0, 0.5]], "relaxed_in": "r²SCAN", "starting_structure": "a calculated one from the Alexandria database"}, "ground_state": {"method": "r²SCAN", "program": "dft", "energy_above_hull_meV_per_atom": 168}, "notes_on_the_results": {"notes": ["By their coarse meshes of k-points, the list's energies can be several meV off.", "Spins are parallel out to 2.40 Å, and opposed in all of the Fe1–Fe1 pairs at 3.13 Å and in none at 3.17 Å.", "This is the lowest state found from 32 collinear starts. The list's distances and energies, per Fe, are from rougher runs with fewer k-points, on the structure relaxed from parallel spins. With the two compared states relaxed and with the full k-points, this state lies 34 meV per Fe below parallel spins. The list leaves out further states, from +7.7 up."]}}